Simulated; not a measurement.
{"formula": "SrCuScTeS2", "space_group": "Cmcm", "property": "phonon spectrum", "method": {"name": "harmonic phonons by finite displacements in r²SCAN", "program": "Our DFT code for the forces and phonopy 4.13 for the interpolation, with our own scripts for the force constants and sums", "known_error": "In our tests of r²SCAN, 11 of 136 crystals with a measured structure had an imaginary mode, and in 7 crystals whose lowest mode was at 20i to 73i cm⁻¹, VASP's lay within 9 cm⁻¹ of it."}, "notes": ["The force constants are from frozen waves at 6 distinct wavevectors, on a superlattice that is at least 7 Å across.", "The LO–TO splitting is from Born charges and ε∞ found by perturbation theory in our DFT code with r²SCAN.", "The optical frequencies at Γ are without the shift of the longitudinal modes.", "The zone's boundary is listed only where a wave doubles the cell.", "The dispersion's lines are in the reciprocal axes of the conventional cell, and run from Γ up to the wave that doubles the primitive cell. A point with * is interpolated, which is least sure for the lowest branches, and can make a real mode imaginary. At ζ = 0 the longitudinal modes have their shift for that direction. On a superlattice under 10 Å across, a low mode with * can be off by half or more, as one was in our test of HfVGe.", "A negative frequency is an imaginary one.", "Wavevectors q are in the reciprocal axes of the conventional cell. After ≡ comes the shortest equivalent one.", "The values leave out spin–orbit coupling.", "The remaining notes are on the crystal's structure and ground state.", "r²SCAN puts Cu's and Ag's filled d levels too high, so such a compound's gap is typically 0.6 to 1.1 eV too narrow, and can close."], "caution": "Some of these results are doubtful; see the notes after them.", "structure": {"cell": {"a": 3.921, "b": 13.939, "c": 10.528}, "sites": [["Sr", "4c", 0, 0.2112, 0.25], ["Cu", "4c", 0, 0.5208, 0.25], ["Sc", "4a", 0, 0, 0], ["Te", "4c", 0, 0.9012, 0.25], ["S", "8f", 0, 0.3853, 0.5715]], "relaxed_in": "r²SCAN", "starting_structure": "a calculated one from the Open Quantum Materials Database"}, "values": {"has_imaginary_modes": true, "most_imaginary_frequency_cm-1": -25, "most_imaginary_at": "q = (1, 0, 0) ≡ (0, 1, 0)", "highest_frequency_cm-1": 322, "optical_frequencies_at_gamma_cm-1": [44, 52, 62, 77, 80, 90, 90, 101, 102, 110, 113, 120, 127, 144, 152, 160, 161, 162, 168, 168, 181, 186, 194, 199, 206, 245, 256, 267, 271, 275, 283, 286, 306], "highest_longitudinal_frequency_at_gamma_cm-1": 322, "frequencies_at_zone_boundary_cm-1": {"q = (1, 0, 0) ≡ (0, 1, 0)": [-25, 54, 55, 64, 68, 76, 78, 81, 84, 89, 91, 91, 92, 107, 107, 130, 146, 148, 160, 161, 163, 177, 181, 181, 187, 194, 199, 217, 247, 255, 266, 272, 286, 287, 290, 306], "q = (0, 0, 1/2)": [4, 4, 37, 37, 64, 64, 83, 83, 90, 90, 94, 94, 109, 109, 124, 124, 155, 155, 161, 161, 167, 167, 183, 183, 197, 197, 199, 199, 266, 266, 273, 273, 281, 281, 302, 302], "q = (1, 0, 1/2) ≡ (0, 1, 1/2)": [54, 54, 61, 61, 64, 64, 75, 75, 81, 81, 98, 98, 103, 103, 106, 106, 151, 151, 161, 161, 175, 175, 184, 184, 197, 197, 197, 197, 263, 263, 270, 270, 281, 281, 298, 298], "q = (1/2, 1/2, 1/2)": [64, 64, 72, 72, 81, 81, 85, 85, 90, 90, 114, 114, 142, 142, 144, 144, 163, 163, 180, 180, 183, 183, 205, 205, 208, 208, 222, 222, 248, 248, 259, 259, 270, 270, 277, 277], "q = (1/2, 1/2, 0)": [66, 67, 67, 69, 71, 80, 84, 85, 90, 102, 112, 116, 138, 142, 144, 150, 153, 163, 165, 179, 183, 195, 202, 203, 213, 217, 218, 228, 232, 251, 263, 264, 267, 272, 275, 278]}, "dispersion_cm-1": {"(ζ, 0, 0)": {"ζ = 0": [0, 0, 0, 44, 52, 62, 77, 82, 90, 91, 101, 102, 110, 114, 120, 127, 144, 152, 160, 161, 163, 168, 168, 181, 194, 199, 206, 245, 256, 267, 271, 275, 283, 286, 295, 306], "ζ = 1/2*": [66, 66, 70, 71, 73, 79, 80, 84, 88, 102, 114, 117, 139, 141, 144, 150, 153, 162, 166, 179, 183, 195, 202, 203, 212, 217, 218, 228, 232, 251, 261, 266, 267, 271, 275, 278], "ζ = 1": [-25, 54, 55, 64, 68, 76, 78, 81, 84, 89, 91, 91, 92, 107, 107, 130, 146, 148, 160, 161, 163, 177, 181, 181, 187, 194, 199, 217, 247, 255, 266, 272, 286, 287, 290, 306]}, "(0, ζ, 0)": {"ζ = 0": [0, 0, 0, 44, 52, 62, 77, 80, 90, 91, 101, 102, 110, 113, 127, 130, 144, 160, 161, 162, 164, 168, 178, 181, 186, 194, 199, 216, 245, 256, 267, 271, 275, 283, 296, 322], "ζ = 1/2*": [-18, 33, 46, 48, 57, 68, 77, 78, 90, 91, 95, 97, 108, 109, 110, 133, 145, 157, 160, 161, 162, 174, 178, 181, 187, 194, 199, 216, 246, 256, 267, 270, 282, 282, 295, 314], "ζ = 1": [-25, 54, 55, 64, 68, 76, 78, 81, 84, 89, 91, 91, 92, 107, 107, 130, 146, 148, 160, 161, 163, 177, 181, 181, 187, 194, 199, 217, 247, 255, 266, 272, 286, 287, 290, 306]}, "(0, 0, ζ)": {"ζ = 0": [0, 0, 0, 46, 52, 62, 77, 80, 90, 91, 101, 102, 110, 113, 120, 127, 152, 153, 160, 162, 168, 168, 181, 186, 194, 196, 199, 206, 256, 267, 271, 275, 283, 286, 294, 306], "ζ = 1/4*": [-11, 20, 28, 39, 48, 74, 76, 80, 87, 92, 98, 104, 104, 112, 122, 126, 153, 154, 160, 162, 167, 168, 181, 185, 195, 197, 199, 203, 260, 267, 271, 276, 279, 285, 297, 305], "ζ = 1/3*": [-12, 22, 26, 45, 48, 74, 79, 81, 86, 92, 96, 99, 106, 111, 123, 126, 154, 155, 160, 161, 167, 167, 182, 185, 196, 197, 198, 202, 262, 267, 271, 276, 278, 283, 299, 304], "ζ = 1/2": [4, 4, 37, 37, 64, 64, 83, 83, 90, 90, 94, 94, 109, 109, 124, 124, 155, 155, 161, 161, 167, 167, 183, 183, 197, 197, 199, 199, 266, 266, 273, 273, 281, 281, 302, 302]}}, "density_of_states": {"bin_width_cm-1": 20, "percent_of_modes": [0, 1, 4, 12, 11, 8, 5, 8, 12, 6, 7, 5, 6, 11, 4, 0], "percent_imaginary": 0.1}, "mean_frequency_cm-1": null, "zero_point_energy_meV_per_atom": null, "vibrational_entropy_J_per_K_mol_atoms": null, "isochoric_heat_capacity_J_per_K_mol_atoms": null}, "ground_state": {"method": "r²SCAN", "program": "our DFT code", "energy_above_hull_meV_per_atom": 94, "magnetic_order": "none"}, "notes_on_the_results": {"notes": ["There are imaginary modes at 1 of the 6 wavevectors that were calculated. The lowest calculated mode is 25i cm⁻¹ at the zone-boundary point q = (1, 0, 0) ≡ (0, 1, 0). It has 34% of its kinetic energy on Te, 23% on Sr, 16% on S, 14% on Cu and 13% on Sc, and moves the atoms mostly along c. So the crystal would distort at 0 K, unless zero-point motion prevents it. Heat can make such a structure stable, which harmonic phonons can't show.", "The sums over the modes don't count as values, since they need every mode to be real. With every imaginary mode, which is 0.1% of all, taken as a real one of the same size, the sums over the zone give a mean frequency of 162 cm⁻¹, a zero-point energy of 30.2 meV per atom, and at 298 K an entropy of 35.0 and a heat capacity of 23.5 J/(K·mol of atoms)."]}, "run_times": {"this_property": ["Our DFT code, r²SCAN single point (12 atoms, 192 k-points): 48 s on 4 vCPUs (Intel Xeon).", "Our DFT code, r²SCAN single point, 54 runs: from 13 s (12 atoms, 192 k-points) to 2.6 min (24 atoms, 96 k-points) on 16 vCPUs, summing to 51 min.", "Our DFT code, r²SCAN DFPT permittivity and Born charges with their ground state (12 atoms, 144 k-points, further k-points of its own for the field's response): 2.0 min on 16 vCPUs (Intel Xeon).", "phonopy, phonon spectrum and thermal properties from given force constants (12 atoms): 6 s on 4 vCPUs (Intel Xeon).", "phonopy, phonon density of states from given force constants (12 atoms): 2 s on 4 vCPUs (Intel Xeon).", "phonopy, phonon dispersion from given force constants (12 atoms): 2 s on 4 vCPUs (Intel Xeon).", "Together these used 14 vCPU-hours."]}}